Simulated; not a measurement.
{"formula": "Sc3Cu2Au", "space_group": "P4/mmm", "property": "Bader charges", "method": {"name": "r²SCAN, with Bader's analysis of the density", "program": "our DFT code", "known_error": "In our tests on over 100 crystals, our DFT code's and VASP's mean charges of an element differed by 0.01 e in the median, and by about 0.3 e at most, in perchlorates, where our DFT code's match a calculation with all the electrons."}, "notes": ["Sites are numbered by element in the order of the structure's list, and are given only where an element's atoms differ by 0.05 e or more.", "A Bader charge is not an oxidation state: in a salt it's usually smaller, and in an alloy it also counts how the atoms share the space.", "Our own script averages the atoms' charges, and gives any maximum of the density on a bond between two like atoms of a non-metal or metalloid to those atoms.", "Electrons between the atoms, as in an electride, count as an atom's unless the density has a maximum there.", "The values leave out spin–orbit coupling."], "values": {"mean_charges_e": {"Sc": 1.55, "Cu": -1.47, "Au": -1.69}, "charges_of_unlike_sites_e": {"Sc1": 1.5, "Sc2": 1.57}, "mean_basin_volumes_Å3": {"Sc": 11.4, "Cu": 22.5, "Au": 27.4}}, "structure": {"cell": {"a": 3.295, "c": 9.822}, "sites": [["Sc", "1a", 0, 0, 0], ["Sc", "2g", 0, 0, 0.3229], ["Cu", "2h", 0.5, 0.5, 0.161], ["Au", "1d", 0.5, 0.5, 0.5]], "relaxed_in": "r²SCAN", "starting_structure": "a calculated one from the Alexandria database"}, "ground_state": {"method": "r²SCAN", "program": "our DFT code", "energy_above_hull_meV_per_atom": 15, "magnetic_order": "none"}, "run_times": {"this_property": ["Our DFT code, r²SCAN single point with Bader charges (6 atoms, 864 k-points): 14 s on 4 vCPUs (AMD EPYC)."]}}